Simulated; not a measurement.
{"formula": "Ca3(BO3)As", "space_group": "P6_3/mmc", "property": "effective masses", "method": {"name": "r²SCAN without spin–orbit coupling or phonons, as the bare bands' conductivity masses, averaged over each edge's carriers at 300 K", "program": "The DFT code and BoltzTraP2 26.3.1", "known_error": "In our tests against HSE06 with spin–orbit coupling, r²SCAN's mean masses were 8% off for the electrons of 12 semiconductors and 13% off for the holes of nine, which were mostly too light."}, "notes": ["A carrier's mass is the harmonic mean over directions.", "The distance to the next band is the least at one k-point, among the states within 0.1 eV of the edge.", "The remaining notes are on the crystal's structure and ground state.", "The gap in r²SCAN is typically 20 to 30% too narrow, by our tests."], "values": {"electron_mass_mₑ": 0.49, "electron_masses_by_direction_mₑ": {"in the ab plane": 0.39, "along c": 0.95}, "electron_density_of_states_mass_mₑ": 0.54, "effective_density_of_conduction_states_at_300_K_per_cm3": 1e+19, "conduction_bottom_at": "Γ", "distance_to_the_next_conduction_band_eV": 0.14, "hole_mass_mₑ": 2.2, "hole_masses_by_direction_mₑ": {"in the ab plane": 3.0, "along c": 1.5}, "hole_density_of_states_mass_mₑ": 4.3, "effective_density_of_valence_states_at_300_K_per_cm3": 2.3e+20, "valence_top_at": "Γ", "distance_to_the_next_valence_band_eV": 0.0}, "structure": {"cell": {"a": 5.072, "c": 12.116}, "sites": [["Ca", "2b", 0, 0, 0.25], ["Ca", "4f", "1/3", "2/3", 0.6057], ["B", "2c", "1/3", "2/3", 0.25], ["As", "2a", 0, 0, 0], ["O", "6h", 0.4891, 0.9782, 0.25]], "relaxed_in": "r²SCAN", "starting_structure": "a calculated one, made by putting other elements into a structure from the Materials Project or the Crystallography Open Database and relaxing it with the learned potential PET-OMat"}, "ground_state": {"method": "r²SCAN", "program": "dft", "energy_above_hull_meV_per_atom": 0, "magnetic_order": "none"}, "notes_on_the_results": {"notes": ["Two bands meet at the valence top."]}, "run_times": {"this_property": ["r²SCAN single point with band energies (16 atoms, 50 k-points, bands at 30 k-points): 18 s on 4 vCPUs (AMD EPYC).", "r²SCAN single point with band energies, 4 runs (16 atoms, 50 k-points): from 12 s (bands at 243 k-points) to 42 s (bands at 320 k-points) on 16 vCPUs (AMD EPYC), summing to 94 s.", "BoltzTraP2, band interpolation and Boltzmann transport (16 atoms, 8 bands, 393 irreducible k-points): 7 s on 4 vCPUs (AMD EPYC).", "Together these used 27 vCPU-minutes."]}}